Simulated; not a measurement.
{"property": "adsorption energy", "adsorbate": "butanal", "adsorbate_name": "butanal", "adsorbate_formula": "C4H8O", "surface": "TiN(111), with a full layer of O in the places of the next N", "series": ["Adsorption of aldehydes and ketones on TiN(111), with a full layer of O in the places of the next N, changing the groups on the carbonyl", "Adsorption of butanal on TiN(111), changing how the surface is ended"], "definition": "The energy of the slab with one adsorbate, less those of the relaxed clean slab and the free adsorbate, so that a negative one means binding. It has no zero-point, thermal or spin–orbit term.", "method": "Plane-wave PAW DFT, with a dipole correction and Gaussian smearing of 0.2 eV, extrapolated to none. r²SCAN+rVV10 relaxed the slabs at a cutoff of 570 eV with a shifted 2×2 mesh, and their energies are single points with a shifted 3×3 mesh. rev-vdW-DF2 and vdW-DF2 each relaxed the lowest structure and its references again, with no search of its own (so a looser form may be lower in it) and with the slab scaled to its own lattice, at 510 eV (570 for vdW-DF2). The free adsorbate is in a box, at Γ with 0.01 eV of smearing, relaxed from a conformer that the learned potential OrbMol chose. The DFT code's cutoffs are the middle of a smooth edge, and its single points have its search for lower electronic states. The slab's runs have no spin.", "slab": "The slab was cut from the bulk crystal, with 7 atomic layers, of which 4 are Ti. The lowest 3 are held at the bulk's places. A held layer of O covers its back. Its cell has 48 Ti, 36 N and 24 O, and one adsorbate on one side, which is 1.08 per nm².", "search": "The learned potential PET-MAD with D3 and another learned potential proposed poses from 240 starts and 48 further moves. DFT took a few steps in 10 trials, and went on to relax 5. The search was for the whole molecule, and didn't look for its reactions, whose products may lie much lower. Starts were put in contact, so a barrier may lie between the gas and a structure here.", "known_errors": "This sort of face wasn't checked against measurements. On others r²SCAN+rVV10 mostly bound small adsorbates too strongly, with mean errors of 23% for atoms, radicals and CO on bare metals, 31% for other molecules there and 41% on bare conducting compounds. Against the RPA on its own structures, on Cu, Ru, Mo and TiN, r²SCAN+rVV10 bound molecules more strongly by 0.42 eV on average (44%, in 38 cases), and atoms and radicals by 0.45 eV (12%, in 17). rev-vdW-DF2 did so by 21% and 13%. In 70 random cases, two searches that were at least as thorough as this one differed by over 0.05 eV in five (by up to 1.2 eV, or about 50%), and in a sixth only one of them found a minimum with the molecule whole. So a lower structure is missed in a few per cent or more. In 25 cases, 1.3 to 2 times the area moved the energy by 0.02 eV on average (1%), and 0.19 at most. On ten metallic faces two more held layers moved CO's and O's energies by 0.06 eV on average (2%), and by 0.13 at most.", "notes": ["The full, ordered layer is an idealised ending."], "adsorption_energy_eV": {"r²SCAN+rVV10": -0.8, "rev-vdW-DF2": -0.71, "vdW-DF2": -1.39}, "agreement": "The 3 functionals agree on the sign. They span 0.68 eV, or 85% of r²SCAN+rVV10's value.", "in_r²SCAN+rVV10": {"geometry": {"about": "A bond here is a distance within 0.4 Å of the sum of two covalent radii, or 0.3 Å with H.", "binding": "Its O is bonded to 1 Ti of the surface. Within the slab 3 Ti–N bonds opened.", "bonds_to_the_surface": {"adsorbate O (which had bonds to 1 C) to surface Ti (which had 3 N and 3 O among its neighbours)": {"ang": [1.95], "bond_index_ICOBI": [0.57]}}, "height_of_its_lowest_O_over_the_outermost_O_ang": 2.53, "its_most_changed_bonds_free_and_adsorbed_ang": {"C–O": [[1.204, 1.256]], "C–C": [[1.518, 1.557], [1.499, 1.466], [1.522, 1.521]], "C–H": [[1.115, 1.096], [1.099, 1.094], [1.099, 1.095], [1.092, 1.09]]}, "largest_move_in_the_slab_but_for_H_ang": {"Ti": 1.55}, "shortest_distance_to_its_periodic_images_ang": 5.9}, "parts_of_the_energy_eV": {"straining_the_slab": 1.49, "straining_the_adsorbate": 0.18, "between_its_periodic_images_without_the_slab": -0.01, "joining_the_two_in_those_shapes": -2.46}, "rVV10's_term_within_the_whole_eV": -0.25, "bader_charges_e": {"net_on_the_adsorbate's_atoms": -0.06, "at_its_closest_bonds_before_and_after": {"adsorbate O (which had bonds to 1 C)": [-1.17, -1.22], "surface Ti (which had 3 N and 3 O among its neighbours)": [2.09, 2.2]}}, "dipole_of_the_free_adsorbate_debye": 2.65, "work_function_clean_and_covered_eV": [5.64, 3.49], "d_band_centre_of_the_clean_site_from_the_fermi_level_eV": {"Ti": 0.69}, "other_relaxed_structures": [{"binding": "Its O is bonded to 1 Ti of the surface; 1 of its C is bonded to 1 Ti of the surface. Within the slab 3 Ti–N bonds opened.", "closest_bonds": ["adsorbate O (which had bonds to 1 C) to surface Ti (which had 3 N and 3 O among its neighbours), 1.82 Å", "adsorbate C (which had bonds to 1 C, 1 H and 1 O) to surface Ti (which had 3 N and 3 O among its neighbours), 2.05 Å"], "energy_from_the_same_zero_eV": -0.61}, {"binding": "No atom of it is within bonding distance of the surface, and it has no ordinary hydrogen bond.", "energy_from_the_same_zero_eV": -0.47}], "structure": {"about": "In Å, from the slab's nearest atom, with z along the outward normal.", "cell_ang": [[10.347, 0.0, 0.0], [-5.174, 8.961, 0.0], [0.0, 0.0, 30.0]], "adsorbate": ["C -4.24 -2.11 2.39", "C -2.74 -1.90 2.51", "C -2.41 -0.38 2.57", "C -0.98 -0.19 2.83", "O -0.11 -0.04 1.95", "H -4.47 -3.17 2.25", "H -4.65 -1.58 1.53", "H -4.76 -1.76 3.28", "H -2.35 -2.40 3.40", "H -2.23 -2.33 1.65", "H -2.99 0.07 3.38", "H -2.70 0.08 1.61", "H -0.61 -0.24 3.87"], "nearest_atoms_of_the_slab": ["Ti 0.00 0.00 0.00", "O -3.47 0.00 -0.61", "O -6.03 -1.49 -0.63", "O -0.89 -1.50 -0.49", "O -3.47 -3.00 -0.62", "O -0.89 1.51 -0.48", "O 1.75 0.00 -0.47", "Ti -5.19 -2.97 -1.53", "O -0.89 -4.49 -0.62", "Ti -2.58 -1.45 -1.65", "Ti -5.18 0.02 -1.50", "O -6.05 -4.47 -0.62", "Ti -2.57 1.47 -1.64", "O -3.47 3.00 -0.62", "Ti -2.60 -4.48 -1.48", "N 0.87 1.54 -2.83", "N -1.79 0.01 -2.84", "N 0.88 -1.53 -2.83"]}}, "as_the_other_functionals_relaxed_it": {"rev-vdW-DF2": {"lattice_longer_by_percent": 0.1, "bond_from_its_O_to_Ti_ang": 1.96}, "vdW-DF2": {"lattice_longer_by_percent": 2.5, "bond_from_its_O_to_Ti_ang": 1.98}}, "orbital_levels_from_the_vacuum_eV": {"about": "An empty level within 1.2 eV of the vacuum is left out.", "r²SCAN+rVV10": {"free_adsorbate": {"highest_filled": -6.1, "lowest_empty": -1.57}}}, "runs_below": "They are those on the slab with its adsorbate, and any that ran out of memory. The references' had like inputs, and are left out with their warnings. The first steps were stopped after six on purpose, which the DFT code can call a failure.", "run_times": ["relaxations with a learned potential, and not DFT (121 atoms): 32 s on one shared H100.", "search for poses with the learned potential PET-MAD-S 1.6.0 and D3 (121 atoms): 1,378 s on 16 vCPUs (AMD EPYC).", "r²SCAN+rVV10 first steps from several poses in the DFT code, 3 runs (121 atoms): 462 to 2,625 s each on 8 vCPUs (AMD EPYC, Intel Xeon).", "r²SCAN+rVV10 relaxation, 5 runs (121 atoms): 155 to 1,318 s each on 8 vCPUs (AMD EPYC, Intel Xeon).", "run in the DFT code that needed more memory, 2 runs: 558 to 597 s each on 8 vCPUs (AMD EPYC).", "r²SCAN+rVV10 single point (121 atoms): 443 s on 16 vCPUs (AMD EPYC).", "r²SCAN+rVV10 single point, 3 runs (121 atoms): 388 to 961 s each on 8 vCPUs (AMD EPYC, Intel Xeon).", "rev-vdW-DF2 relaxation (121 atoms): 896 s on 8 vCPUs (Intel Xeon).", "rev-vdW-DF2 single point (121 atoms): 101 s on 8 vCPUs (AMD EPYC).", "vdW-DF2 relaxation (121 atoms): 610 s on 8 vCPUs (AMD EPYC).", "vdW-DF2 single point (121 atoms): 217 s on 8 vCPUs (Intel Xeon)."]}